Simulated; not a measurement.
{"formula": "Fe2RhPd2", "space_group": "C2/m", "property": "Bader charges", "method": {"name": "r²SCAN, with Bader's analysis of the density", "program": "our DFT code", "known_error": "In our tests on over 100 crystals, our DFT code's and VASP's mean charges of an element differed by 0.01 e in the median, and by about 0.3 e at most, in perchlorates, where our DFT code's match a calculation with all the electrons."}, "notes": ["A Bader charge is not an oxidation state: in a salt it's usually smaller, and in an alloy it also counts how the atoms share the space.", "Our own script averages the atoms' charges, and gives any maximum of the density on a bond between two like atoms of a non-metal or metalloid to those atoms.", "Electrons between the atoms, as in an electride, count as an atom's unless the density has a maximum there.", "The remaining notes are on the crystal's structure and ground state.", "r²SCAN puts the magnetic metals Cr, Fe and Co too low in energy beside many of their compounds, so one that has been made can seem unstable, most of all where that element is among its competing phases.", "r²SCAN can give a metal moments that are too large, or that the real one lacks, and can choose the wrong order."], "caution": "The crystal's structure or ground state is in some doubt; see the notes after the results.", "structure": {"cell": {"a": 8.039, "b": 3.959, "c": 5.607, "beta": 129.09}, "sites": [["Fe", "4i", 0.4101, 0, 0.2118], ["Rh", "2a", 0, 0, 0], ["Pd", "4i", 0.2066, 0, 0.6224]], "relaxed_in": "r²SCAN", "starting_structure": "a calculated one from the Alexandria database"}, "values": {"mean_charges_e": {"Fe": 0.66, "Rh": -0.41, "Pd": -0.46}, "mean_basin_volumes_Å3": {"Fe": 10.7, "Rh": 16.2, "Pd": 15.8}}, "ground_state": {"method": "r²SCAN", "program": "our DFT code", "energy_above_hull_meV_per_atom": 87, "magnetic_order": "ferromagnetic"}, "notes_on_the_results": {"notes": ["The remaining notes are on the crystal's structure and ground state.", "The ground state leaves out spin–orbit coupling, which is strong on Rh, and can change or remove the moments, and with them the order and any gap."]}, "run_times": {"this_property": ["Our DFT code, r²SCAN single point with Bader charges (5 atoms, 1,350 k-points, spin-polarised): 41 s on 16 vCPUs (AMD EPYC)."]}}